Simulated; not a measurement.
{"formula": "Pd5Zn", "space_group": "P-62m", "property": "magnetic ground state among collinear orders", "method": {"name": "r²SCAN", "program": "dft", "known_error": "On metals with no moment on V to Ni or in an f shell in our tests, it told rightly whether a magnet has a net moment or is an antiferromagnet in 4 of 7, gave moments to 7 of 18 that have no magnetic order, and made weak magnets' moments several times too large. Its competing phases and elements may have used any of our builds. Put on one zero, their energies agreed within 0.13 meV per atom in nine of ten, but about one magnetic run in fifty ended in another state."}, "values": {"magnetic_order": "none", "kind_of_order_is_decided_in_this_method": true, "net_moment_μB_per_formula_unit": 0.0}, "structure": {"cell": {"a": 4.754, "c": 4.505}, "sites": [["Pd", "2c", "1/3", "2/3", 0], ["Pd", "3g", 0.3294, 0, 0.5], ["Zn", "1a", 0, 0, 0]], "relaxed_in": "r²SCAN", "starting_structure": "a calculated one, made by putting other elements into a structure from the Materials Project or the Crystallography Open Database and relaxing it with the learned potential PET-OMat"}, "ground_state": {"method": "r²SCAN", "program": "dft", "energy_above_hull_meV_per_atom": 31}, "notes_on_the_results": {"notes": ["Another structure of this formula, one from OQMD in space group Cmmm, lies 27 meV per atom below the crystal.", "No lower state came from starting with parallel or opposed spins. The first, coarse run had moments, which died in the relaxation."]}}